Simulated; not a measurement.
{"formula": "SrCrTeO6", "space_group": "P-31c", "property": "magnetic ordering temperature, exchange couplings and magnons", "method": {"name": "r²SCAN fit to collinear orders' energies, with a classical Monte Carlo", "program": "The DFT code and UppASD 6.0.2", "known_error": "On insulators in our tests, it came within a quarter of the measured ordering temperature for 8 of 17, and was mostly too high."}, "notes": ["Those differ slightly, which adds to the error of any difference between the runs, and can by itself fail a check.", "These values belong to the calculated collinear order, which may well not be the real one, and another order would have others.", "The couplings are from the energies of collinear orders, with the relaxed crystal held. 10 runs were made, in cells of up to 36 atoms. The k-meshes have 40 to 108 points. The order's distortion, which is averaged out of the structure, is left out of these runs too. It lowers the calculated order, so the model can understate that order's stability and its ordering temperature.", "The Curie–Weiss temperature is much rougher than an ordering temperature, and can have the wrong sign where couplings compete.", "With the same couplings, quantum spins S would have mean-field and Curie–Weiss temperatures (S + 1)/S times as large as these classical ones.", "For Cr, Mn, Fe and Ni, r²SCAN's couplings are about 1.2 to 2.2 times too strong (judging by Alaei et al., arXiv:2504.15764). Classical spins order too low, which partly hides that in the temperature.", "The values leave out spin–orbit coupling.", "The remaining notes are on the crystal's structure and ground state.", "r²SCAN can choose the wrong magnetic order, or give one to a crystal that really has none."], "caution": "Some of these results are doubtful; see the notes after them.", "values": {"neel_temperature_K": null}, "structure": {"cell": {"a": 5.118, "c": 10.789}, "sites": [["Sr", "2b", 0, 0, 0], ["Cr", "2c", "1/3", "2/3", 0.25], ["Te", "2d", "2/3", "1/3", 0.25], ["O", "12i", -0.0021, 0.3826, 0.6499]], "relaxed_in": "r²SCAN", "starting_structure": "a calculated one from the Alexandria database"}, "ground_state": {"method": "r²SCAN", "program": "dft", "energy_above_hull_meV_per_atom": 13, "magnetic_order": "antiferromagnetic"}, "notes_on_the_results": {"notes": ["The fit is too poor for any of the figures below to be given as a value. Such a misfit comes from couplings of more than two spins, from orbitals that are filled differently in different orders, or from longer couplings than could be fitted.", "They are fitted to E = −Σ J e·e over pairs of unit vectors, so a positive J favours parallel spins. There are 3 couplings, out to 8.0 Å, which take in those of longer bonds. Of the couplings, 2 are too small to tell from none, and taken as none. The fit misses the energies by 3.3 meV per spin, where those energies span 7.7 meV per spin. The spins are Cr 2.0 μB, by the orders' net moments.", "The chief couplings in meV, each with the first atom's number of such neighbours and how their spins lie: Cr–Cr +0.61 (6 at 6.15 Å, half opposed).", "All of one atom's couplings add up to: Cr 0.00 meV. In such a sum each counts as positive where it favours this order. In the model, parallel spins lie 1.8 meV per spin below this order, with the structure held.", "Cooled in UppASD, the model ends in another collinear order, 1.8 meV per spin below this order. In that state the Cr–Cr pairs at 6.15 Å that are opposed in this order have a mean cosine of +1.00. The gain is under twice what the fit misses its own energies by, so it doesn't show which state is really lower.", "In a classical Monte Carlo (UppASD) the cooled state orders at 10 K, against 14 K in mean field. That state isn't the collinear order that was calculated. The Curie–Weiss temperature is +14 K.", "The remaining notes are on the crystal's structure and ground state.", "In its magnetic order, a distortion strains the crystal by up to 1.8% and shifts atoms by up to 0.07 Å, which is averaged out in the structure that is given.", "Without a U, the gap in r²SCAN of a compound with moments on an open d shell can be several times too narrow."]}, "run_times": {"this_property": ["r²SCAN single point, 6 runs (36 atoms, spin-polarised): from 22 s (40 k-points) to 59 s (54 k-points) on 16 vCPUs (AMD EPYC), summing to 2.9 min.", "r²SCAN single point, 2 runs (18 atoms, 108 k-points, spin-polarised): 26 to 49 s each on 4 vCPUs (AMD EPYC).", "r²SCAN single point, 2 runs (36 atoms, 48 k-points, spin-polarised): 19 to 25 s each on 16 vCPUs (AMD EPYC).", "UppASD, classical Heisenberg Monte Carlo temperature scan with the model's ground state (4 spins and 12 couplings per cell, supercells of some thousands of spins): 17 s on 16 vCPUs (Intel Xeon).", "Together these used 67 vCPU-minutes."]}}